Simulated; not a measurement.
{"formula": "Mg(NH3)2Cl2", "space_group": "C2/m", "property": "point defect", "of": {"defect": "interstitial N"}, "method": {"name": "r²SCAN+rVV10 supercell at one k-point, searched from several starting structures in PBEsol, corrected for its size, and set against HSE06's band edges", "program": "VASP 6.6.1, with our DFT code for the band edges and the permittivity, and pydefect 0.10.1 for the correction"}, "notes": ["Charges from +1 to −3 were calculated, in a supercell of 88 atoms whose images lie 10.9 Å apart. There, at one mean-value k-point, away from Γ, VASP relaxed 23 defect structures with PBEsol, and then, with r²SCAN+rVV10, the best at each charge that the defect held. A relaxation stops, often at its first step in the second functional, once it is predicted to gain under 4 meV more in the first or 8 meV in the second, and that gain is counted. One that runs out of steps may have up to 50 meV left. The size correction (after Kumagai and Oba) uses a static permittivity of 4.0 to 5.5 by axis.", "Each charge's spin was chosen at a k-point that splits degenerate levels, and in PBEsol unless another came close there, so a higher one may be the true one. Only its likeliest places were calculated, so a lower one may have been missed. Only the nearest neighbours are listed, so longer bonds may be left out.", "The remaining notes are on the crystal's structure and ground state.", "The gap in r²SCAN+rVV10 is typically 20 to 30% too narrow, by our tests."], "caution": "Some of these results are doubtful; see the notes after them.", "values": {"stable_charges": null, "transition_levels": null, "formation_energy_with_fermi_level_at_valence_band_top_eV": null, "formation_energy_with_fermi_level_in_mid_gap_eV": null}, "structure": {"cell": {"a": 8.066, "b": 8.049, "c": 3.724, "beta": 90.97}, "sites": [["Mg", "2a", 0, 0, 0], ["N", "4i", 0.2654, 0, 0.0079], ["H", "4i", 0.316, 0, 0.7599], ["H", "8j", 0.1851, 0.3989, 0.8645], ["Cl", "4h", 0, 0.2162, 0.5]], "relaxed_in": "r²SCAN+rVV10", "starting_structure": "a calculated one from the Materials Project"}, "ground_state": {"method": "r²SCAN+rVV10", "program": "our DFT code", "energy_above_hull_meV_per_atom": 0, "magnetic_order": "none"}, "notes_on_the_results": {"notes": ["The perfect crystal gains by a distortion that a defect or a carrier set off in another calculation, so it is probably unstable at 0 K, and these numbers are for the undistorted form.", "The band edges are HSE06's, by our DFT code, 6.4 eV apart. Aligned by the mean electrostatic potential, HSE06's valence-band top lies 0.62 eV below r²SCAN+rVV10's, and its conduction-band bottom 0.26 eV above r²SCAN+rVV10's, whose gap is 5.49 eV with the supercell's settings. Unless it is said below, a deep level stays put while those edges move, so its depth changes by that edge's shift.", "The defect's levels aren't settled, since at a charge of −3 a run didn't finish or didn't settle, and at a charge of +1 the whole cell rearranged.", "The study goes on without counting those runs of the defect, so none of the numbers below is settled. That leaves no calculated state at a charge of −3, though one there may be stable. It may lie far lower, so any formation energy below may be far too high, and any charge beyond those that were calculated is a guess. As the Fermi level rises through the gap, the defect's charge goes from +1 to 0, then −1. (+1/0) lies 1.88 eV above the valence-band top and 4.49 eV below the conduction-band bottom. (0/−1) lies 4.50 eV above the valence-band top and 1.87 eV below the conduction-band bottom.", "At a charge of −1, it has 2 H at 1.02 Å, and one H atom has moved 1.0 Å off its site. At a charge of 0, with one unpaired electron and 95% of the atoms' spin on two N, it has 2 H at 1.02 Å, and 2 H atoms have moved 1.3 to 1.7 Å off their sites. At a charge of +1, it has 2 H at 1.04 Å and 1 N at 1.24 Å, and 2 H atoms have moved 1.3 to 1.4 Å off their sites.", "Formation energy, not settled: 3.33 eV with the Fermi level in mid-gap (1.45 eV at the valence-band top and 1.45 eV at the conduction-band bottom), with a chemical potential, counted from the element at 0 K, of −1.03 eV for N, in equilibrium with N₂ gas at 1000 K and 1 bar and solid MgCl₂ from the Materials Project. By these energies the crystal can't form from Cl₂, H₂ and N₂ at 1000 K and 1 bar (−1.20 eV for Cl, −0.71 eV for H and −1.03 eV for N), so the growth that needs the least of those gases is taken, whether or not it is the best.", "At a charge of +1 the defect can capture an electron from the conduction-band bottom, which frees 4.49 eV. Its luminescence isn't settled, since its levels aren't, so these numbers are only for information. The atoms then move, by 3.9 amu^½ Å in mass-weighted distance, and give 1.16 eV to phonons, so the emission peaks at 3.33 eV. Of that relaxation, 0.34 eV is the correction for the cell's size, mostly for the ions' polarisation beyond it. The motion and its forces are only those within the cell. By the forces that set off that motion, the phonons' mean energy is 154 meV, and so the Huang–Rhys factor is 7.5. That makes the band 1.00 eV wide at half its height in the cold, and 1.00 eV at 300 K. The two states' parabolas cross 2.4 eV up, which is the classical barrier to capture without light. Any error in HSE06's gap passes into these energies.", "At a charge of +1, 0, −1 and −3 at least one starting structure didn't settle, or rearranged the whole cell, and is left out.", "The remaining notes are on the crystal's structure and ground state.", "The crystal's relaxation began in space group C2 with 11 atoms in the primitive cell, and ended within 0.03 Å of the higher symmetry of space group C2/m."], "on_the_method": {"known_error": "This sort of defect wasn't checked systematically, but donors' levels deeper than 0.1 eV were 0.4 eV from measured ones on average, and anion vacancies' 0.6 eV; formation energies were 0.5 eV off for Schottky and Frenkel pairs, nearly all in halides, and a like calculation of neutral oxygen vacancies was 0.8 eV off."}}, "run_times": {"this_property": ["Our DFT code, r²SCAN single point, 2 runs (11 atoms): 6 s (72 k-points) and 12 s (320 k-points) on 4 vCPUs (Intel Xeon).", "Our DFT code, r²SCAN single point with band energies, 3 runs (11 atoms): from 7 s (72 k-points, bands at 5 k-points) to 11 s (72 k-points, bands at 151 k-points) on 4 vCPUs (Intel Xeon), summing to 27 s.", "Our DFT code, HSE06 single point (11 atoms, 54 k-points): 15 s on 16 vCPUs (Intel Xeon).", "Our DFT code, r²SCAN DFPT Γ-point phonons, permittivity and Born charges with their ground state (11 atoms, 72 k-points, further k-points of its own for the field's response): 19 s on 16 vCPUs (Intel Xeon).", "pydefect, finite-size charge corrections, 29 runs: 2 to 4 s each on 4 vCPUs, summing to 72 s.", "Its runs, timed or not, include those on the perfect crystal, and any on an element, but not those behind its hull of competing phases."]}}